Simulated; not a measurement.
{"material": "amorphous Mo₆₀Si₄₀", "nominal_atomic_percent": {"Mo": 60.0, "Si": 40.0}, "how_its_cells_were_made": "The learned potential PET-MAD-S 1.6 cooled 6 melts of about 100 atoms (starting temperature 2300 to 2400 K) at 25 to 27 K/ps, with its pressure corrected to DFT's, to 45% of their starting temperature, and then to 300 K in a few ps. VASP, in r²SCAN at one k-point, without spin, then relaxed each glass's atoms and volume at 0 K. So fast a quench leaves more disorder than a real glass has, and the composition may really crystallise or unmix.", "cells": 6, "density": {"method": "The volume that VASP's r²SCAN gave after the learned potential's quench.", "known_error": "Against 31 measured amorphous metals it was 3% high on average, and its root-mean-square error in a change was 9%.", "g_per_cm3": 7.78}, "resistivity": {"method": "Calculated by the Kubo–Greenwood formula, in r²SCAN without spin, by our plane-wave PAW DFT code, at 500 eV on a shifted 3×3×3 mesh. The formula's delta function is broadened to a half-width of 0.1 eV at 1/e of its height. The cells' conductivities are averaged over the axes and then over the cells. The structure is VASP's relaxed one, with no thermal motion, so the temperature enters only by the Fermi function. Spin–orbit coupling, localisation beyond the cell, and a real sample's impurities, voids and surfaces are left out.", "known_error": "It narrowly missed our bar on 93 measured amorphous metals with under 40% of Mn, Fe and Co. It was about 10% low on average, and the root-mean-square error of the logarithm was 26% (32% among films), against 53% for one constant. By a split made afterwards, the 71 that are based on transition metals give 21% against 28%, with 83% of clearly different pairs in the right order, where our bar is 85%. All ten that measure over 300 µΩ cm came out at 0.4 to 0.7 of that. Only one of the 93 held nitrogen, and none was a boride or phosphide of an early transition metal.", "numerical_tests": "In tests on other cells, a 4×4×4 mesh moved seven resistivities by −2 to +7%. In PBEsol, 200 atoms moved three glasses' by about 1%, and raised a better conductor's by 19%. Our own sum on VASP's matrix elements agreed within 3% in three cells, in r²SCAN and PBEsol.", "cautions": ["Some of these results are doubtful; see the notes after them."], "at_300_k_microohm_cm": 170.0, "its_standard_error_over_the_cells": 5.0, "by_cell_microohm_cm": {"1": 168.0, "2": 147.0, "3": 184.0, "4": 178.0, "5": 174.0, "6": 173.0}, "at_other_broadenings_microohm_cm": {"0.05 eV": 172.0, "0.2 eV": 167.0, "0.4 eV": 162.0}, "notes_on_the_results": {"cautions": ["In cells 1, 3 and 4, the program found no broadening at which the conductivity is level at 300 K.", "Among the checked alloys that were calculated at 100 to 200 µΩ cm, one constant did as well as this method (22%), so a small difference from another such alloy may not be real."]}}, "thermal_conductivity": {"method": "The electrons' part is from the same Kubo–Greenwood sums, in r²SCAN without spin, by our plane-wave PAW DFT code. The vibrations' part is by the harmonic theory of Allen and Feldman, in r²SCAN without spin, by our plane-wave PAW DFT code. That relaxed the atoms of cells 1 and 2 again, and found the force constants by perturbation theory, at 500 eV and Γ with the levels smeared by 0.2 eV. They were interpolated to 4×4×4 wavevectors, and the theory's delta function was given a standard deviation of 0.67 to 0.68 meV. The structure is frozen at every temperature. Anharmonicity and the long free paths of sound waves are left out.", "known_error": "It failed our check on 17 totals from laboratories, with a root-mean-square error of the logarithm of 44%, against 42% for a guess from one resistivity for all. Without one paper's three Fe–Sn films, whose values are indirect, those are 27 and 39%. By a split made afterwards, the seven non-magnetic ones, all bulk glasses of Zr or Pd, give 9 and 15%, but are too few to judge by. The electrons' part has the resistivity's error. In five non-magnetic glasses the vibrations' part was 0.4 to 0.8 of what the measured total leaves after the Wiedemann–Franz law. Only room temperature was compared.", "total_at_300_k_w_per_m_k": 4.97, "electrons_part_at_300_k_w_per_m_k": 4.3, "their_lorenz_number_v2_per_k2": 2.43e-08, "vibrations_part_at_300_k_w_per_m_k": 0.67, "total_by_temperature_w_per_m_k": {"100 K": 1.94, "150 K": 2.75, "200 K": 3.51, "250 K": 4.24, "300 K": 4.97, "400 K": 6.44, "500 K": 7.91, "600 K": 9.4}}, "thermopower": {"method": "The same Kubo–Greenwood sums, in r²SCAN without spin, by our plane-wave PAW DFT code.", "known_error": "It isn't converged in the mesh or the broadening, and halving or doubling that flipped its sign in about a third of 270 alloys. In three papers' nine glasses, eight of them based on Ca or Ga, its sign was right, and its root-mean-square error was 4 µV/K, against 6 for guessing zero. It didn't follow their changes with composition.", "at_300_k_microvolt_per_k": 0.9, "its_standard_error_over_the_cells": 1.0, "at_other_broadenings_microvolt_per_k": {"0.05 eV": 3.0, "0.2 eV": 0.2}}, "density_of_states": {"method": "Our sums over the same levels, in r²SCAN without spin, by our plane-wave PAW DFT code, each broadened by exp(−x²/s²) with s = 0.15 eV, and counting both spins.", "known_error": "It wasn't checked against measurements. A measured Sommerfeld coefficient is larger than the bare one, by the electrons' coupling to vibrations and spins.", "at_the_fermi_level_per_ev_and_atom": 0.6, "bare_sommerfeld_coefficient_mj_per_k2_and_mole_of_atoms": 1.4, "by_depth_below_the_fermi_level_per_ev_and_atom": {"0.5 eV": 0.62, "1 eV": 0.67, "1.5 eV": 0.75, "2 eV": 0.85, "2.5 eV": 0.91, "3 eV": 0.92, "3.5 eV": 0.83, "4 eV": 0.74, "4.5 eV": 0.65, "5 eV": 0.55, "5.5 eV": 0.46, "6 eV": 0.41, "6.5 eV": 0.14, "7 eV": 0.0, "7.5 eV": 0.12, "8 eV": 0.17}}, "thermodynamics": {"method": "Our harmonic sums over the modes of cells 1 and 2, in r²SCAN without spin, by our plane-wave PAW DFT code, at constant volume and with no part for electrons or spins.", "known_error": "They weren't checked against measurements. They leave out anharmonicity, expansion, the glass transition and the configurational entropy.", "heat_capacity_j_per_g_k": {"100 K": 0.173, "150 K": 0.242, "200 K": 0.283, "250 K": 0.307, "300 K": 0.322, "400 K": 0.338, "500 K": 0.347, "600 K": 0.351}, "vibrational_entropy_at_300_k_j_per_k_and_mole_of_atoms": 26.8, "zero_point_energy_mev_per_atom": 43.3}, "run_times": ["r²SCAN ground state and Kubo–Greenwood sums in our DFT code, 6 runs (100 atoms): 134 to 184 s each on 16 vCPUs (AMD EPYC).", "r²SCAN relaxation, perturbation theory and Allen–Feldman sums in our DFT code, 2 runs (100 atoms): 567 to 576 s each on 16 vCPUs (AMD EPYC)."]}